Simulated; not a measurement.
{"material": "amorphous SiO₂/largely crystalline HfO₂ with an oxide layer of 75% B and 25% Sm", "family": "dipole layers between amorphous silica and largely crystalline hafnia", "design": {"dopant": "Sm", "codopant": "B", "share": 75}, "added_cations_1e14_per_cm2": {"B": 5.44, "Sm": 1.81}, "method": "Learned potentials made this structure. NEP89 quenched the two films, and PET-MAD relaxed them, and then, with every mass set to 25 u, melted the middle of the stack at 5000 K, held it at 3200 K for 4.5 ps, cooled it to 1400 K in 9 ps and then to 100 K, and relaxed it. r²SCAN in our DFT code at 500 eV (PAW, Γ point, dipole correction) then relaxed it for up to 12 steps, towards 0.12 eV/Å. Atoms tagged 0 stayed where the potentials put them, and those tagged 2 moved as one body. The undoped stacks' and crystalline oxides' values were calculated beforehand in our DFT code, with the same PAW files. A threshold shift is the vacuum step of a blank, which is the same stack with a layer of HfO₂, less this stack's. The learned potential is poor for open 4f shells, so it melted Y in place of Sm, and only the DFT relaxation tells the two apart. There Sm is trivalent, with its 4f electrons held in the core, so their levels are left out of the gap.", "check_against_measurements": "This method missed its check: for six elements, differences between mean shifts were 0.32 V off, where 0.25 was allowed and predicting no change gives 0.44. That supports a large change's direction, and not its size. The other quantities are unchecked. No measured shift was compared for B. No measured shift was compared for Sm.", "limits": "There is no silicon channel, gate metal or fixed charge, and the layer was put at the interface by hand. The potentials have no explicit long-range electrostatics. PET-MAD's energies favour large dipoles more than r²SCAN's do, so it probably exaggerates differences between layers. The slab's free faces can set its gap. The melt's height is fixed by an assumed volume for each oxide, which the added thickness mostly repeats.", "note": "This is one small glass. Its step scatters from glass to glass by 0.6 to 1.2 V, depending on the layer, so only the mean of many is a prediction. A state's shares are as our DFT code divides it among the atoms, and another division would give other shares.", "caution": "Some of these results are doubtful; see the notes after them.", "zero_of_the_shifts": "The blank only adds HfO₂ to HfO₂, which should shift nothing, yet its vacuum step lies 0.26 ± 0.05 V from that of the stack with no layer, for an unknown cause. So the zero of these shifts is unsure by about that much, and those from the blank were mostly more negative than the measured ones. This layer's mean shift is negative from the blank and positive from the stack with no layer, so the calculation doesn't show which way it moves a threshold.", "threshold_shift_of_all_cells_V": {"mean": -0.208, "standard_error": 0.078, "cells": 127, "mean_from_the_stack_with_no_layer": 0.052}, "r2SCAN": {"vacuum_step_hafnia_less_silica_eV": -1.399, "slab_gap_eV": 3.951, "highest_filled_state_shares": {"Si": 0.02, "O": 0.93, "Hf": 0.0, "B": 0.03, "Sm": 0.03}, "lowest_empty_state_shares": {"Si": 0.0, "O": 0.4, "Hf": 0.59, "B": 0.01, "Sm": 0.0}, "threshold_shift_V": -0.228, "largest_force_left_eV_per_angstrom": 0.095, "dopants": {"B": {"effective_coordination_number": 2.97, "oxygen_bond_angstrom": 1.375, "share_of_its_oxygens_on_Si": 0.39, "share_of_its_oxygens_on_Hf": 0.56}, "Sm": {"effective_coordination_number": 6.17, "oxygen_bond_angstrom": 2.319, "share_of_its_oxygens_on_Si": 0.29, "share_of_its_oxygens_on_Hf": 0.86}}, "Si_O_Si_bridges": 42, "oxygens_on_one_Si": 12, "O_O_bonds": 0}, "structure_from_the_learned_potentials": {"cell_angstrom": [10.5, 10.5, 29.0], "elements": "Si Si O O Si O O Si O Si Si Si O O O O Si Si O O O O Si O O O O O Si O Si O O O O O Si O Si O Si O O O O O O O O O Si O Si Si Si Si O Si O O O O O Si Si O O O O O O Si O O O O O O Hf O O O O O Hf O O Hf O Hf O O Hf O O O Hf Hf O Hf Hf O O Hf O O O O Hf Hf O Hf Hf Hf O O O O Hf O O O O O O O Hf O Hf Hf O O Hf O O O O Hf Hf Hf O Hf O O O O O O O B O B O O O Sm B B O O O B B Sm", "tags": "10011110111001011101001010100101101010011100011111101000111000010011101011221221211222222111112112122221121222212121111222111111212221212121112211111111111111111111", "positions_angstrom": [[6.301, 5.649, 12.365], [10.06, 7.42, 6.568], [2.42, 7.739, 7.707], [3.755, 7.688, 9.864], [8.976, 1.278, 12.077], [0.786, 3.433, 9.795], [5.999, 6.231, 9.391], [6.4, 3.985, 7.115], [5.998, 10.189, 11.163], [3.41, 0.544, 14.129], [5.153, 5.427, 15.308], [7.18, 6.887, 6.262], [9.618, 8.591, 7.62], [1.445, 7.914, 15.72], [2.889, 2.609, 8.631], [0.892, 9.535, 10.439], [1.171, 2.605, 11.148], [7.2, 5.16, 9.693], [6.654, 5.325, 6.172], [9.877, 5.277, 12.366], [2.307, 5.9, 5.911], [6.117, 7.909, 5.532], [4.616, 6.34, 10.254], [0.992, 3.598, 7.105], [4.088, 4.759, 10.157], [8.722, 7.001, 5.702], [9.872, 7.72, 11.439], [6.251, 1.048, 8.679], [8.091, 9.01, 7.985], [6.426, 9.062, 13.683], [3.432, 8.661, 8.557], [2.058, 1.271, 10.752], [4.558, 1.009, 15.197], [0.709, 1.144, 8.552], [6.725, 4.544, 11.186], [4.889, 4.062, 7.684], [9.005, 6.381, 11.541], [2.571, 5.163, 8.385], [4.986, 8.916, 6.157], [0.909, 8.982, 13.181], [1.615, 0.223, 9.586], [9.382, 10.203, 12.1], [0.806, 8.001, 5.664], [0.138, 6.085, 7.329], [6.625, 2.439, 6.534], [4.075, 10.19, 12.916], [7.884, 1.41, 10.85], [7.633, 6.605, 12.42], [10.268, 2.138, 11.724], [8.622, 5.872, 10.048], [1.111, 9.203, 14.768], [2.778, 10.134, 8.55], [0.035, 9.133, 11.784], [1.266, 2.675, 8.44], [3.678, 4.028, 8.751], [6.469, 0.862, 7.054], [10.49, 10.169, 15.402], [5.696, 10.195, 12.751], [5.819, 5.146, 13.832], [7.447, 4.266, 8.314], [7.717, 10.283, 6.998], [4.834, 8.659, 7.763], [3.55, 8.438, 5.47], [6.978, 0.348, 10.019], [1.484, 5.181, 7.16], [7.299, 7.582, 7.748], [2.463, 1.744, 13.72], [7.858, 9.581, 9.477], [8.588, 1.768, 13.544], [5.354, 0.035, 6.129], [6.11, 1.138, 13.42], [2.321, 7.546, 6.092], [4.56, 8.292, 18.24], [4.915, 0.431, 18.432], [3.562, 4.391, 23.479], [6.007, 7.886, 23.527], [6.365, 6.124, 16.236], [6.327, 6.134, 21.715], [7.444, 0.886, 21.994], [2.608, 4.067, 14.378], [3.606, 6.13, 21.518], [2.405, 0.964, 19.848], [2.388, 9.406, 17.67], [8.861, 9.633, 21.518], [7.444, 4.385, 22.0], [8.815, 7.886, 23.475], [3.561, 0.886, 23.47], [2.195, 7.883, 21.996], [6.002, 0.881, 23.519], [8.657, 6.003, 15.978], [10.284, 1.432, 19.43], [4.852, 4.156, 16.222], [8.814, 9.454, 19.414], [10.337, 5.946, 14.642], [8.808, 0.888, 23.471], [5.68, 8.664, 15.945], [0.945, 7.941, 18.023], [10.109, 6.133, 23.104], [10.138, 7.77, 19.567], [2.196, 4.385, 22.001], [4.86, 9.632, 23.098], [6.326, 2.636, 21.712], [1.081, 9.634, 21.716], [6.434, 7.638, 17.912], [1.602, 3.812, 17.227], [6.006, 4.381, 23.53], [0.221, 2.899, 15.484], [8.854, 2.639, 21.518], [4.858, 6.132, 23.106], [2.192, 0.886, 21.999], [3.605, 2.642, 21.52], [9.285, 5.838, 19.413], [7.447, 7.883, 22.0], [1.372, 2.608, 19.038], [1.076, 6.133, 21.709], [8.314, 4.09, 16.684], [7.959, 6.278, 17.983], [10.232, 4.047, 19.29], [8.713, 2.588, 19.479], [8.813, 4.391, 23.476], [3.608, 9.631, 21.514], [1.075, 2.634, 21.709], [2.593, 6.656, 17.572], [2.372, 7.895, 19.836], [2.456, 4.419, 19.804], [7.75, 4.458, 19.886], [8.766, 2.605, 15.306], [7.743, 0.677, 19.817], [10.108, 9.633, 23.105], [3.424, 6.116, 19.385], [0.757, 7.882, 23.526], [0.751, 0.886, 23.528], [4.857, 2.634, 23.105], [7.029, 2.457, 18.325], [0.756, 4.382, 23.526], [7.47, 7.975, 19.851], [3.564, 7.884, 23.468], [3.491, 9.879, 19.297], [10.106, 2.634, 23.103], [3.597, 8.27, 16.382], [5.309, 5.972, 18.888], [6.633, 0.723, 17.603], [6.331, 9.632, 21.707], [8.854, 6.136, 21.518], [1.235, 1.576, 17.251], [5.032, 6.516, 11.813], [8.59, 4.542, 14.278], [3.916, 6.533, 15.297], [2.644, 9.855, 14.979], [6.695, 8.508, 14.939], [10.106, 9.563, 17.689], [1.053, 2.723, 16.556], [6.734, 1.657, 15.695], [10.322, 6.345, 17.321], [1.988, 3.49, 12.197], [1.767, 5.442, 15.737], [9.649, 5.199, 13.706], [9.916, 10.472, 16.634], [7.855, 7.864, 15.267], [8.976, 0.972, 16.721], [7.462, 9.403, 17.829], [5.817, 1.324, 14.744], [2.376, 3.144, 13.473], [6.369, 4.403, 17.803]]}, "structure_after_r2SCAN": {"cell_angstrom": [10.5, 10.5, 29.0], "elements": "Si Si O O Si O O Si O Si Si Si O O O O Si Si O O O O Si O O O O O Si O Si O O O O O Si O Si O Si O O O O O O O O O Si O Si Si Si Si O Si O O O O O Si Si O O O O O O Si O O O O O O Hf O O O O O Hf O O Hf O Hf O O Hf O O O Hf Hf O Hf Hf O O Hf O O O O Hf Hf O Hf Hf Hf O O O O Hf O O O O O O O Hf O Hf Hf O O Hf O O O O Hf Hf Hf O Hf O O O O O O O B O B O O O Sm B B O O O B B Sm", "tags": "10011110111001011101001010100101101010011100011111101000111000010011101011221221211222222111112112122221121222212121111222111111212221212121112211111111111111111111", "positions_angstrom": [[6.305, 5.622, 12.296], [10.06, 7.42, 6.568], [2.42, 7.739, 7.707], [3.738, 7.692, 9.863], [8.974, 1.256, 12.03], [0.74, 3.42, 9.774], [5.95, 6.226, 9.327], [6.4, 3.985, 7.115], [5.984, 10.222, 11.099], [3.421, 0.565, 14.04], [5.082, 5.464, 15.136], [7.18, 6.887, 6.262], [9.618, 8.591, 7.62], [1.396, 7.955, 15.57], [2.889, 2.609, 8.631], [0.864, 9.518, 10.363], [1.151, 2.59, 11.113], [7.176, 5.192, 9.642], [6.654, 5.325, 6.172], [9.829, 5.199, 12.206], [2.307, 5.9, 5.911], [6.117, 7.909, 5.532], [4.594, 6.34, 10.23], [0.992, 3.598, 7.105], [4.077, 4.753, 10.159], [8.722, 7.001, 5.702], [9.879, 7.696, 11.413], [6.251, 1.048, 8.679], [8.091, 9.01, 7.985], [6.508, 9.104, 13.564], [3.432, 8.661, 8.557], [2.045, 1.257, 10.731], [4.547, 1.052, 15.122], [0.709, 1.144, 8.552], [6.73, 4.539, 11.111], [4.889, 4.062, 7.684], [8.989, 6.376, 11.461], [2.571, 5.163, 8.385], [4.986, 8.916, 6.157], [0.931, 9.034, 13.063], [1.609, 0.214, 9.562], [9.344, 10.176, 12.012], [0.806, 8.001, 5.664], [0.138, 6.085, 7.329], [6.625, 2.439, 6.534], [4.1, 10.163, 12.874], [7.903, 1.432, 10.798], [7.64, 6.575, 12.385], [10.282, 2.112, 11.745], [8.572, 5.958, 9.958], [1.095, 9.261, 14.646], [2.778, 10.134, 8.55], [0.014, 9.127, 11.704], [1.266, 2.675, 8.44], [3.678, 4.028, 8.751], [6.469, 0.862, 7.054], [10.471, 10.242, 15.245], [5.712, 10.223, 12.684], [5.782, 5.048, 13.713], [7.447, 4.266, 8.314], [7.717, 10.283, 6.998], [4.834, 8.659, 7.763], [3.55, 8.438, 5.47], [6.994, 0.358, 9.991], [1.484, 5.181, 7.16], [7.299, 7.582, 7.748], [2.494, 1.752, 13.565], [7.874, 9.583, 9.473], [8.555, 1.709, 13.494], [5.354, 0.035, 6.129], [6.08, 1.185, 13.338], [2.321, 7.546, 6.092], [4.557, 8.327, 18.051], [4.917, 0.451, 18.287], [3.565, 4.417, 23.272], [6.01, 7.911, 23.32], [6.342, 6.124, 16.021], [6.33, 6.159, 21.508], [7.447, 0.912, 21.788], [2.808, 4.06, 14.197], [3.609, 6.156, 21.311], [2.414, 0.983, 19.65], [2.38, 9.43, 17.497], [8.864, 9.659, 21.311], [7.448, 4.41, 21.794], [8.818, 7.912, 23.268], [3.564, 0.912, 23.263], [2.199, 7.908, 21.789], [6.006, 0.907, 23.312], [8.637, 6.017, 15.82], [10.294, 1.441, 19.266], [4.653, 4.278, 16.116], [8.839, 9.481, 19.219], [10.284, 5.951, 14.449], [8.812, 0.914, 23.264], [5.678, 8.71, 15.786], [0.942, 7.96, 17.831], [10.112, 6.159, 22.897], [10.132, 7.787, 19.378], [2.199, 4.411, 21.794], [4.864, 9.657, 22.891], [6.329, 2.662, 21.505], [1.084, 9.66, 21.51], [6.449, 7.684, 17.737], [1.678, 3.752, 17.066], [6.009, 4.406, 23.323], [0.25, 2.96, 15.312], [8.858, 2.665, 21.311], [4.861, 6.158, 22.899], [2.196, 0.911, 21.792], [3.608, 2.667, 21.313], [9.286, 5.858, 19.202], [7.45, 7.909, 21.793], [1.381, 2.613, 18.864], [1.08, 6.159, 21.502], [8.347, 4.104, 16.582], [7.933, 6.307, 17.798], [10.253, 4.073, 19.088], [8.74, 2.625, 19.266], [8.816, 4.417, 23.269], [3.612, 9.657, 21.307], [1.079, 2.66, 21.502], [2.602, 6.687, 17.371], [2.364, 7.914, 19.639], [2.463, 4.44, 19.604], [7.77, 4.488, 19.696], [8.77, 2.621, 15.208], [7.741, 0.681, 19.606], [10.111, 9.659, 22.898], [3.417, 6.151, 19.192], [0.76, 7.907, 23.319], [0.755, 0.911, 23.321], [4.861, 2.66, 22.898], [7.023, 2.463, 18.201], [0.759, 4.407, 23.319], [7.466, 8.015, 19.655], [3.568, 7.91, 23.262], [3.483, 9.888, 19.112], [10.11, 2.66, 22.896], [3.597, 8.301, 16.214], [5.309, 6.067, 18.77], [6.643, 0.729, 17.496], [6.335, 9.658, 21.5], [8.858, 6.162, 21.311], [1.195, 1.54, 17.063], [5.061, 6.533, 11.768], [8.556, 4.499, 14.137], [3.913, 6.631, 15.052], [2.621, 9.904, 14.878], [6.718, 8.547, 14.823], [10.138, 9.599, 17.52], [1.07, 2.7, 16.383], [6.718, 1.74, 15.604], [10.311, 6.343, 17.156], [1.99, 3.525, 12.089], [1.773, 5.42, 15.54], [9.606, 5.158, 13.549], [9.954, 10.542, 16.503], [7.862, 7.897, 15.19], [9.005, 1.034, 16.628], [7.5, 9.423, 17.632], [5.802, 1.38, 14.662], [2.463, 3.15, 13.323], [6.285, 4.408, 17.65]]}, "notes_on_the_results": {"known_limit": "Where our DFT code holds a lanthanide's 4f shell in the core, it uses pslibrary's PAW files with an added f projector. That projector was set by agreement with VASP, so a repeat in VASP isn't wholly independent. "}, "run_times": ["melt and quench of 2 cells with the learned potential PET-MAD, 64 runs (164 atoms): 2,184 to 7,458 s each on 4 vCPUs (AMD EPYC, Intel Xeon).", "r²SCAN relaxation in our DFT code, 128 runs (164 atoms): 127 to 865 s each on 16 vCPUs (AMD EPYC, Intel Xeon).", "HSE06 single point in our DFT code, 4 runs (164 atoms): 640 to 742 s each on 16 vCPUs (AMD EPYC, Intel Xeon)."]}